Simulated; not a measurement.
{"material": "amorphous Fe₅₈B₃₅W₇", "nominal_atomic_percent": {"B": 35.0, "Fe": 58.0, "W": 7.0}, "how_its_cells_were_made": "The learned potential PET-OMat-S 1.0 cooled 4 melts of about 100 atoms (starting temperature 2500 to 2600 K) at 68 to 73 K/ps, with its pressure corrected to DFT's, to 45% of their starting temperature, and then to 300 K in a few ps. VASP, in r²SCAN at one k-point, with collinear spin from a ferromagnetic start, then relaxed each glass's atoms and volume at 0 K. So fast a quench leaves more disorder than a real glass has, and the composition may really crystallise or unmix.", "cell": "Number 2 of 4. One cell's values scatter about the glass's.", "atoms_in_the_cell": {"B": 36, "Fe": 59, "W": 7}, "structure": {"method": "A learned potential's quench, relaxed in r²SCAN by VASP.", "cubic_cell_side_angstrom": 9.974, "positions_angstrom": {"B": [[5.17, 6.02, 4.58], [6.21, 9.88, 7.34], [0.71, 9.53, 5.57], [1.47, 0.63, 1.29], [4.32, 3.34, 2.55], [8.33, 7.14, 7.16], [7.85, 3.99, 3.64], [7.34, 3.46, 2.07], [1.91, 6.41, 6.43], [2.39, 3.38, 5.0], [1.15, 7.57, 0.39], [9.93, 4.99, 8.07], [9.61, 7.26, 3.27], [8.79, 0.83, 9.06], [4.4, 1.87, 9.59], [9.9, 5.7, 3.98], [3.61, 8.92, 8.77], [3.7, 0.77, 5.81], [3.65, 4.86, 8.29], [7.42, 3.23, 9.03], [2.52, 7.55, 3.32], [9.04, 9.04, 6.22], [0.54, 2.36, 1.91], [1.57, 2.17, 7.87], [5.32, 6.19, 1.18], [7.11, 6.96, 8.51], [8.86, 5.83, 0.98], [4.78, 1.23, 2.35], [7.96, 9.73, 0.27], [4.1, 8.21, 3.37], [0.97, 3.69, 8.74], [5.15, 8.76, 2.12], [2.01, 8.19, 8.95], [5.9, 3.61, 6.34], [7.28, 0.97, 4.4], [7.01, 2.69, 7.4]], "Fe": [[5.72, 1.51, 5.98], [2.61, 9.4, 4.56], [8.03, 8.88, 8.32], [4.7, 8.98, 6.25], [4.3, 0.79, 7.89], [9.18, 4.24, 9.75], [2.04, 5.42, 4.61], [9.38, 1.12, 5.29], [1.18, 1.11, 3.44], [0.54, 1.88, 9.75], [7.68, 2.89, 5.41], [4.75, 5.25, 6.61], [7.97, 6.09, 2.8], [9.41, 4.16, 2.19], [6.08, 2.5, 3.55], [5.34, 3.51, 8.56], [2.24, 3.68, 2.92], [8.42, 7.08, 5.12], [4.33, 4.12, 4.53], [1.8, 4.21, 6.84], [5.08, 0.02, 4.09], [6.53, 1.16, 9.05], [9.88, 5.62, 6.17], [3.19, 9.74, 2.24], [6.87, 5.11, 5.03], [5.91, 4.86, 2.7], [3.77, 2.87, 6.58], [0.24, 9.23, 9.69], [3.06, 2.02, 1.32], [5.26, 6.05, 9.04], [8.89, 7.92, 1.33], [9.47, 0.5, 1.57], [9.15, 6.69, 9.14], [6.16, 7.1, 6.52], [8.16, 2.21, 0.65], [7.04, 9.21, 5.46], [1.71, 1.59, 5.89], [8.6, 2.05, 3.16], [3.69, 7.56, 0.54], [2.4, 9.31, 6.97], [3.89, 6.06, 2.8], [3.53, 1.84, 4.0], [3.86, 4.69, 0.79], [3.61, 7.14, 5.22], [3.46, 7.1, 7.68], [5.54, 8.48, 8.55], [0.3, 0.39, 7.58], [5.68, 2.63, 1.05], [2.42, 0.5, 9.34], [6.92, 4.92, 0.42], [7.93, 0.87, 7.01], [6.56, 7.85, 0.6], [4.76, 9.96, 0.41], [0.99, 7.59, 4.8], [0.46, 7.82, 7.27], [2.93, 3.1, 9.0], [1.06, 8.68, 2.25], [6.18, 7.63, 3.68], [1.42, 3.9, 0.79]], "W": [[8.94, 9.29, 3.75], [1.23, 6.12, 2.04], [0.14, 3.52, 4.67], [7.53, 4.96, 7.56], [6.91, 0.17, 2.18], [9.39, 2.91, 7.35], [1.78, 5.82, 9.09]]}}, "density": {"method": "The volume that VASP's r²SCAN gave after the learned potential's quench.", "known_error": "Against 31 measured amorphous metals it was 3% high on average, and its root-mean-square error in a change was 9%.", "g_per_cm3": 8.32}}